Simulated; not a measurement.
{"subject": "Diffusion of Nb in place of Co, with one Co vacancy, along the Σ11 (113)[1-10] symmetric tilt boundary of CoSi2 (fluorite)", "series": ["Vacancies, alone or with a guest, diffusing along the Σ11 (113)[1-10] symmetric tilt boundary of CoSi2 (fluorite), in which the moving element changes", "Diffusion of Nb in place of Co, with one Co vacancy, along grain boundaries of CoSi2 (fluorite), in which the boundary changes"], "method": "Plane-wave PAW r²SCAN, at a cutoff of 510 eV, with no spin–orbit coupling, zero-point energy, tunnelling or entropy. The periodic cell has 180 sites and one defect, 8.4 Å from its images. Its size is fixed, as are the atoms at its second boundary, 12.1 Å away. The perfect crystal's cell has 96 sites, and meshes that are about as dense. The perfect crystal's lowest form was also relaxed in r²SCAN in a cell of 324 sites. That changes its lowest energy by -0.16 eV in r²SCAN, and the segregation energies count from there. PBEsol and RPBE take r²SCAN's change. The perfect crystal's barriers are still the smaller cell's. A learned potential proposed the defect's forms and the hops between them, some of several atoms at once, within about 4.5 Å of the boundary. An optimiser of ours then relaxed on r²SCAN's forces the forms that might be lowest, and the forms and saddles of the lowest routes, aiming at 0.03 eV/Å, on 4 k-points and with a Gaussian smearing of 0.25 eV. Those runs had no spin. It passed by those of the host's hops that the potential, corrected by the case's DFT results, put about 0.3 eV or more under their route's top. For some lesser hop it found only a path that stays under the route's top, and no saddle. Hops in which atoms pass from site to site in a ring round the cell, or that take an antisite about half its width from the rest of the defect, were left out. Each relaxed hop was traced from end to end, in steps that move no atom by more than about 1 Å, so a short one may have no points but its ends and its top. No frequencies were calculated. Each energy is a single point on 25 k-points, with a search for lower electronic states, extrapolated from a smearing of 0.15 eV. There the program solves a few k-points and interpolates to the rest, and the search's trials take a coarser mesh. The other methods are such single points on r²SCAN's deciding structures, on 25 k-points, scaled to their own volume of CoSi2: PBEsol (390 eV, lengths × 0.9993) and RPBE (390 eV, lengths × 1.0144). Lengths, charges and moments are r²SCAN's. A route is a chain of hops that carries Nb on without end, at least partly along the named direction, and its migration barrier is its highest point over that defect's lowest form. A guest and its vacancy or extra atom travel together, within about half the cell's width, so routes on which they part are left out. Of the host's atoms only Co was sent from site to site, so forms and routes with antisites weren't sought, though any that turned up count. They could raise or lower the barrier. Each migration barrier counts from the lowest state in its own cell, so where the boundary binds the mover it can have a higher one than the crystal and still carry more.", "known_errors": "In random cases without a gap, a second search, twice as hard and on another potential, changed the easiest direction's value by 0.03 eV on average (2% of the mean value), and by over 0.1 eV in 4 of 32, and the other direction's by 0.02 eV on average (1% of the mean value), and by over 0.1 eV in 3 of 32. In tests, mostly of metals' grain boundaries, a new search in a cell of about twice the area changed the easiest direction's value by 0.15 eV on average (8% of the mean value), and by over 0.1 eV in 7 of 12, and the other direction's by 0.13 eV on average (6% of the mean value), and by over 0.1 eV in 3 of 11. One ordered boundary or interface at 0 K isn't a real one, which is more disordered and has many routes. ", "lab_check": "Too few measurements could be compared to pass or fail our migration barriers in conducting compounds. The mean error of r²SCAN was 1.56 eV for 3 loosely measured activation energies of guests in films of TiN (205% of their size, with all of ours too high). Such measurements disagree widely, and a film may have open gaps between its grains.", "clean_boundary": {"method": "r²SCAN", "crystal": "fluorite", "sigma": 11, "disorientation_deg": 50.48, "energy_J_m2": 1.024, "excess_volume_A": 0.06, "roomiest_hole_radius_A": 2.29, "roomiest_hole_radius_in_the_bulk_A": 2.3, "repeat_in_coincidence_cells": 2, "found_by": "A search of 2,272 trials on interatomic potentials, ranked by the learned PET-MAD, varied the grains' slide, the boundary's number of atoms and its repeat, at the crystal's composition. r²SCAN relaxed the lowest candidates, and this is the lowest of those that ended soundly, or the simplest that ties with it."}, "doubts": ["At the boundary a lone Co vacancy's lowest route passes through antisites in r²SCAN. Those weren't sought systematically beside the guest, so the guest's barrier may be too high, and its values don't compare with that vacancy's.", "Some of these results are doubtful; see the notes after them."], "in_the_perfect_crystal": [{"defect": "Nb in place of Co, with one Co vacancy", "searched": {"PET-MAD": {"starts": 108, "forms": 35, "paths": 386}, "r²SCAN": {"forms": 9, "paths": 6, "further_tops_looked_at": 8}}, "forms": [{"form": "A", "Nb": {"neighbours_A": {"Si": [2.46, 2.47, 2.49, 2.5, 2.52, 2.52, 2.55, 2.65], "Co": [2.61, 2.61, 2.69, 2.69, 2.69]}, "next_atom_beyond_those_A": 4.23, "Voronoi_volume_A3": 11.9, "from_the_nearest_Co_site_A": 2.59, "Bader_charge_e": 0.9}, "emptiest_Co_site_before_it_was_emptied": {"neighbours_A": {"Si": [2.3, 2.3, 2.3, 2.3, 2.3, 2.3, 2.3, 2.3]}, "next_atom_beyond_those_A": 3.76, "Voronoi_volume_A3": 10.6}, "nearest_atom_to_that_site_now_A": 1.87, "Nb_to_that_A": 4.52, "over_the_lowest_form_eV": {"r²SCAN": 0.0}}, {"form": "B", "Nb": {"neighbours_A": {"Si": [2.4, 2.4, 2.46, 2.47, 2.7, 2.78, 2.78, 2.84]}, "next_atom_beyond_those_A": 3.03, "Voronoi_volume_A3": 14.9, "from_the_nearest_Co_site_A": 0.86, "Bader_charge_e": 0.72}, "emptiest_Co_site_before_it_was_emptied": {"neighbours_A": {"Si": [2.3, 2.3, 2.3, 2.3, 2.3, 2.3, 2.3, 2.3]}, "next_atom_beyond_those_A": 3.76, "Voronoi_volume_A3": 10.6}, "nearest_atom_to_that_site_now_A": 1.67, "Nb_to_that_A": 3.73, "over_the_lowest_form_eV": {"r²SCAN": 0.31}}, {"form": "C", "Nb": {"neighbours_A": {"Si": [2.46, 2.46, 2.47, 2.47, 2.5, 2.51, 2.52, 2.52], "Co": [2.65, 2.67, 2.69, 2.69, 2.7]}, "next_atom_beyond_those_A": 4.35, "Voronoi_volume_A3": 11.6, "from_the_nearest_Co_site_A": 2.6, "Bader_charge_e": 0.84}, "emptiest_Co_site_before_it_was_emptied": {"neighbours_A": {"Si": [2.3, 2.3, 2.3, 2.3, 2.3, 2.3, 2.3, 2.3]}, "next_atom_beyond_those_A": 3.76, "Voronoi_volume_A3": 10.6}, "nearest_atom_to_that_site_now_A": 2.2, "Nb_to_that_A": 5.9, "over_the_lowest_form_eV": {"r²SCAN": 0.41}}, {"form": "D", "Nb": {"neighbours_A": {"Si": [2.42, 2.42, 2.48, 2.48, 2.48, 2.49, 2.52, 2.52], "Co": [2.66, 2.66, 2.68, 2.69]}, "next_atom_beyond_those_A": 4.38, "Voronoi_volume_A3": 11.8, "from_the_nearest_Co_site_A": 2.63, "Bader_charge_e": 0.76}, "emptiest_Co_site_before_it_was_emptied": {"neighbours_A": {"Si": [2.3, 2.3, 2.3, 2.3, 2.3, 2.3, 2.3, 2.3]}, "next_atom_beyond_those_A": 3.76, "Voronoi_volume_A3": 10.6}, "nearest_atom_to_that_site_now_A": 2.29, "Nb_to_that_A": 2.63, "over_the_lowest_form_eV": {"r²SCAN": 0.42}}, {"form": "E", "Nb": {"neighbours_A": {"Si": [2.45, 2.46, 2.49, 2.53, 2.54, 2.56, 2.57, 2.59, 2.75], "Co": [2.64, 2.64, 2.72, 2.72, 2.82]}, "next_atom_beyond_those_A": 4.22, "Voronoi_volume_A3": 11.7, "from_the_nearest_Co_site_A": 2.48, "Bader_charge_e": 0.91}, "antisites": ["Co on Si, 2.3 Å from the empty site", "Si on Co, 3.8 Å from the empty site"], "atoms_between_sites": ["Nb"], "element_of_the_empty_site": "Co", "emptiest_Co_site_before_it_was_emptied": {"neighbours_A": {"Si": [2.3, 2.3, 2.3, 2.3, 2.3, 2.3, 2.3, 2.3]}, "next_atom_beyond_those_A": 3.76, "Voronoi_volume_A3": 10.6}, "nearest_atom_to_that_site_now_A": 0.1, "Nb_to_that_A": 2.48, "host_atoms_well_off_their_sites": 2, "over_the_lowest_form_eV": {"r²SCAN": 1.64}}], "main_hops": [{"hop": 1, "between_forms": ["B", "D"], "atoms_that_move_A": [["Nb", 2.68]], "Nb_at_the_top": {"neighbours_A": {"Si": [2.36, 2.36, 2.37, 2.37]}, "next_atom_beyond_those_A": 2.8, "Voronoi_volume_A3": 14.7, "Bader_charge_e": 0.71}, "top_over_its_two_ends_eV": {"r²SCAN": [1.71, 1.6]}, "top_over_the_lowest_form_eV": {"r²SCAN": 2.02}}, {"hop": 2, "between_forms": ["A", "E"], "atoms_that_move_A": [["Co", 2.16], ["Si", 2.12]], "Co_at_the_top": {"neighbours_A": {"Si": [2.23, 2.28, 2.34, 2.39]}, "next_atom_beyond_those_A": 2.72, "Voronoi_volume_A3": 15.0, "Bader_charge_e": -0.32, "moment_muB": 0.51}, "top_over_its_two_ends_eV": {"r²SCAN": [2.38, 0.74]}, "top_over_the_lowest_form_eV": {"r²SCAN": 2.38}}, {"hop": 3, "between_forms": ["E", "C"], "atoms_that_move_A": [["Co", 2.19], ["Si", 2.16]], "Co_at_the_top": {"neighbours_A": {"Si": [2.22, 2.25, 2.26, 2.35, 2.77], "Co": [2.64]}, "next_atom_beyond_those_A": 3.12, "Voronoi_volume_A3": 14.8, "Bader_charge_e": -0.46}, "top_over_its_two_ends_eV": {"r²SCAN": [0.81, 2.04]}, "top_over_the_lowest_form_eV": {"r²SCAN": 2.46}}], "lowest_route_in_any_direction": {"hops_in_a_repeat": 18, "repeat_A": 3.76, "highest_hop": 3, "migration_barrier_eV": {"r²SCAN": 2.46, "PBEsol": 2.23, "RPBE": 1.99}}}], "at_the_boundary": [{"defect": "Nb in place of Co, with one Co vacancy", "searched": {"PET-MAD": {"starts": 651, "forms": 440, "paths": 378}, "r²SCAN": {"forms": 41, "paths": 11, "further_tops_looked_at": 2}}, "forms": [{"form": "A", "Nb": {"height_A": 0.01, "neighbours_A": {"Si": [2.53, 2.55, 2.56, 2.57, 2.87, 2.93, 3.0, 3.08, 3.17], "Co": [2.73, 2.83, 2.93, 2.97, 3.09, 3.13]}, "next_atom_beyond_those_A": 3.25, "Voronoi_volume_A3": 15.2, "from_the_nearest_Co_site_A": 2.7}, "emptiest_Co_site_before_it_was_emptied": {"height_A": 1.31, "neighbours_A": {"Si": [2.29, 2.31, 2.32, 2.34, 2.35, 2.39, 2.47], "Co": [2.54, 2.62, 2.64, 2.73, 2.73]}, "next_atom_beyond_those_A": 3.49, "Voronoi_volume_A3": 10.9}, "nearest_atom_to_that_site_now_A": 2.01, "Nb_to_that_A": 4.12, "over_the_lowest_form_eV": {"r²SCAN": 0.0}}, {"form": "B", "Nb": {"height_A": 0.07, "neighbours_A": {"Si": [2.53, 2.59, 2.61, 2.62, 2.63, 2.64, 2.68, 2.71, 2.73], "Co": [2.73]}, "next_atom_beyond_those_A": 3.53, "Voronoi_volume_A3": 15.0, "from_the_nearest_Co_site_A": 0.16}, "emptiest_Co_site_before_it_was_emptied": {"height_A": 1.31, "neighbours_A": {"Si": [2.29, 2.31, 2.32, 2.34, 2.35, 2.39, 2.47], "Co": [2.54, 2.62, 2.64, 2.73, 2.73]}, "next_atom_beyond_those_A": 3.49, "Voronoi_volume_A3": 10.9}, "nearest_atom_to_that_site_now_A": 2.1, "Nb_to_that_A": 5.96, "over_the_lowest_form_eV": {"r²SCAN": 0.06}}, {"form": "C", "Nb": {"height_A": 0.02, "neighbours_A": {"Si": [2.53, 2.55, 2.55, 2.56, 2.86, 2.89, 2.99, 3.03], "Co": [2.74, 2.85, 2.95, 2.96, 3.12, 3.13]}, "next_atom_beyond_those_A": 3.2, "Voronoi_volume_A3": 15.1, "from_the_nearest_Co_site_A": 2.6}, "emptiest_Co_site_before_it_was_emptied": {"height_A": 1.31, "neighbours_A": {"Si": [2.29, 2.31, 2.32, 2.34, 2.35, 2.39, 2.47], "Co": [2.54, 2.62, 2.64, 2.73, 2.73]}, "next_atom_beyond_those_A": 3.49, "Voronoi_volume_A3": 10.9}, "nearest_atom_to_that_site_now_A": 2.02, "Nb_to_that_A": 4.14, "over_the_lowest_form_eV": {"r²SCAN": 0.07}}, {"form": "D", "Nb": {"height_A": 0.95, "neighbours_A": {"Si": [2.49, 2.49, 2.5, 2.54, 2.56, 2.56, 2.71, 2.98], "Co": [2.79, 2.79, 2.84, 2.84, 2.85]}, "next_atom_beyond_those_A": 3.25, "Voronoi_volume_A3": 13.7, "from_the_nearest_Co_site_A": 2.71}, "emptiest_Co_site_before_it_was_emptied": {"height_A": 1.31, "neighbours_A": {"Si": [2.29, 2.31, 2.32, 2.34, 2.35, 2.39, 2.47], "Co": [2.54, 2.62, 2.64, 2.73, 2.73]}, "next_atom_beyond_those_A": 3.49, "Voronoi_volume_A3": 10.9}, "nearest_atom_to_that_site_now_A": 2.15, "Nb_to_that_A": 3.8, "over_the_lowest_form_eV": {"r²SCAN": 0.13}}, {"form": "E", "Nb": {"height_A": 0.05, "neighbours_A": {"Si": [2.36, 2.36, 2.39, 2.39, 2.39, 2.39, 2.47], "Co": [2.43, 2.43, 2.78, 2.78]}, "next_atom_beyond_those_A": 4.07, "Voronoi_volume_A3": 10.7, "from_the_nearest_Co_site_A": 2.31}, "emptiest_Co_site_before_it_was_emptied": {"height_A": 1.31, "neighbours_A": {"Si": [2.29, 2.31, 2.32, 2.34, 2.35, 2.39, 2.47], "Co": [2.54, 2.62, 2.64, 2.73, 2.73]}, "next_atom_beyond_those_A": 3.49, "Voronoi_volume_A3": 10.9}, "nearest_atom_to_that_site_now_A": 1.65, "Nb_to_that_A": 3.69, "over_the_lowest_form_eV": {"r²SCAN": 3.94}}], "main_hops": [{"hop": 1, "between_forms": ["E", "D"], "atoms_that_move_A": [["Nb", 3.41]], "Nb_at_the_top": {"height_A": 0.03, "neighbours_A": {"Co": [2.36, 2.37, 2.97, 3.03], "Si": [2.39, 2.39, 2.41, 2.42, 2.53, 2.55, 2.66]}, "next_atom_beyond_those_A": 3.59, "Voronoi_volume_A3": 12.7}, "top_over_its_two_ends_eV": {"r²SCAN": [0.82, 4.63]}, "top_over_the_lowest_form_eV": {"r²SCAN": 4.76}}], "lowest_route_along_[1-10]": {"highest_hop": 1}, "lowest_route_along_[33-2]": {"highest_hop": 1, "migration_barrier_eV": {"r²SCAN": 4.76, "PBEsol": 4.73, "RPBE": 4.22}}}], "result": {"in the perfect crystal": {"migration_barrier_eV": {"r²SCAN": 2.46, "PBEsol": 2.23, "RPBE": 1.99}}, "along [33-2]": {"migration_barrier_eV": {"r²SCAN": 4.76, "PBEsol": 4.73, "RPBE": 4.22}}, "segregation_energy_eV_negative_if_bound": {"r²SCAN": -3.23, "PBEsol": -3.11, "RPBE": -2.79}, "with_the_segregation_energy_counted": {"about": "That difference plus the segregation energy is the change in the activation energy of the flux that this defect carries, while it's dilute and in equilibrium with the perfect crystal. A strongly bound one soon fills its sites, and then gains less. Another defect may carry more."}, "log10_rates": {"about": "The common logarithm of (kT/h) exp(−E/kT), per second, with that migration barrier as E. The prefactor is assumed, and entropies and correlation are left out, so it may be off by a few powers of ten. It's for a defect that is already there.", "at_100_C": {"perfect crystal": {"r²SCAN": -20.3, "PBEsol": -17.2, "RPBE": -14.0, "spread": 6.3}}, "at_400_C": {"perfect crystal": {"r²SCAN": -5.3, "PBEsol": -3.5, "RPBE": -1.8, "spread": 3.5}}}}, "structures": {"of": "Nb in place of Co, with one Co vacancy, at the boundary, relaxed in r²SCAN", "cell_A": [[9.3966, 6.233, 0.0], [-5.638, 6.233, 0.0], [0.0, 0.0, 24.167]], "boundary_at_z_A": 12.08, "symbols": "Si Si Si Si Si Si Si Si Si Si Si Si Si Si Si Si Si Si Si Si Co Co Co Co Co Co Si Si Si Si Si Si Si Si Si Si Si Si Si Si Si Si Si Si Si Si Si Si Si Si Si Si Si Si Si Si Si Si Si Si Si Si Si Si Si Si Si Si Si Si Si Si Si Si Si Si Si Si Si Si Si Si Si Si Si Si Si Si Si Si Si Si Si Si Si Si Si Si Si Si Si Si Si Si Si Si Si Si Si Si Si Si Si Si Si Si Si Si Si Si Si Si Si Si Si Si Co Co Co Co Co Co Co Co Co Co Co Co Co Co Co Co Co Co Co Co Co Co Co Co Co Co Co Co Co Co Co Co Co Co Co Co Co Co Co Co Co Co Co Co Co Co Co Co Co Co Co Co Nb", "lowest_form_A": [[5.77, 3.02, 0.04], [1.75, 3.0, 0.04], [3.74, 4.72, 1.1], [7.53, 4.78, 1.14], [3.75, 0.21, 1.38], [7.53, 0.15, 1.49], [1.9, 6.19, 22.57], [3.75, 0.09, 22.69], [7.52, 4.69, 23.04], [3.75, 4.53, 23.04], [7.65, 9.26, 0.04], [3.63, 9.23, 0.04], [5.62, 10.95, 1.1], [9.41, 11.02, 1.14], [5.63, 6.44, 1.38], [9.41, 6.39, 1.49], [3.78, 12.42, 22.57], [5.63, 6.33, 22.69], [9.4, 10.92, 23.04], [5.63, 10.76, 23.04], [7.51, 2.23, 22.85], [1.81, 0.6, 24.09], [5.7, 0.65, 24.14], [9.39, 8.46, 22.85], [3.69, 6.83, 24.09], [7.58, 6.89, 24.14], [5.64, 1.79, 2.3], [1.88, 1.76, 2.3], [3.76, 3.48, 3.29], [7.51, 3.48, 3.3], [1.88, 5.17, 4.07], [5.64, 5.18, 4.08], [1.88, 0.63, 4.76], [5.63, 0.63, 4.74], [3.75, 2.3, 5.57], [7.53, 2.3, 5.57], [1.88, 4.02, 6.48], [5.63, 4.03, 6.47], [3.76, 5.69, 7.3], [7.51, 5.69, 7.31], [7.52, 1.14, 7.94], [3.76, 1.16, 7.96], [1.86, 2.84, 8.76], [5.62, 2.84, 8.75], [7.51, 4.51, 9.74], [3.75, 4.53, 9.79], [7.49, -0.07, 10.6], [5.62, 6.11, 10.61], [1.87, 1.45, 10.89], [5.64, 1.64, 10.92], [3.27, 3.35, 12.05], [7.47, 3.19, 12.05], [5.64, 1.62, 13.17], [1.87, 1.43, 13.19], [5.62, 6.08, 13.49], [1.86, 6.14, 13.49], [3.75, 4.5, 14.3], [7.51, 4.47, 14.34], [5.62, 2.79, 15.34], [1.86, 2.78, 15.34], [7.52, 1.08, 16.13], [3.76, 1.09, 16.11], [7.51, 5.62, 16.78], [3.76, 5.61, 16.81], [5.63, 3.95, 17.62], [1.89, 3.94, 17.61], [7.52, 2.2, 18.5], [3.75, 2.2, 18.51], [5.64, 0.52, 19.32], [1.87, 0.52, 19.31], [1.87, 5.06, 20.03], [5.64, 5.06, 20.03], [7.51, 3.4, 20.75], [3.76, 3.36, 20.81], [1.95, 1.63, 21.76], [5.56, 1.65, 21.78], [7.52, 8.02, 2.3], [3.76, 8.0, 2.3], [5.65, 9.71, 3.28], [9.39, 9.71, 3.3], [3.76, 11.41, 4.07], [7.52, 11.41, 4.07], [3.77, 6.86, 4.75], [7.51, 6.86, 4.75], [5.65, 8.52, 5.57], [9.39, 8.53, 5.57], [3.76, 10.25, 6.46], [7.52, 10.25, 6.45], [5.63, 11.93, 7.27], [9.41, 11.94, 7.28], [9.39, 7.39, 8.02], [5.64, 7.38, 8.0], [3.78, 9.08, 8.74], [7.54, 9.08, 8.75], [9.4, 10.78, 9.73], [5.65, 10.77, 9.7], [9.39, 6.07, 10.59], [7.53, 12.36, 10.56], [3.76, 7.83, 10.89], [7.53, 7.62, 10.9], [5.14, 9.52, 12.05], [10.21, 9.63, 12.05], [7.53, 7.58, 13.21], [3.76, 7.81, 13.2], [7.53, 12.36, 13.53], [3.76, 12.27, 13.5], [5.64, 10.73, 14.39], [9.41, 10.75, 14.36], [7.54, 9.01, 15.35], [3.78, 9.02, 15.36], [9.4, 7.33, 16.07], [5.64, 7.32, 16.08], [9.41, 11.86, 16.8], [5.64, 11.84, 16.83], [7.51, 10.17, 17.63], [3.76, 10.17, 17.63], [9.4, 8.43, 18.5], [5.65, 8.43, 18.51], [7.53, 6.76, 19.32], [3.76, 6.76, 19.32], [3.75, 11.3, 20.03], [7.53, 11.3, 20.03], [9.39, 9.63, 20.75], [5.64, 9.59, 20.82], [3.83, 7.86, 21.76], [7.44, 7.88, 21.78], [5.64, 4.11, 2.04], [1.87, 4.04, 2.06], [3.76, 1.2, 3.46], [7.52, 1.2, 3.49], [3.76, 4.6, 5.28], [7.51, 4.61, 5.29], [1.86, 1.72, 6.78], [5.64, 1.72, 6.75], [5.62, 5.12, 8.57], [1.88, 5.12, 8.57], [7.53, 2.23, 9.95], [3.73, 2.23, 10.0], [7.5, 5.55, 12.04], [3.75, 5.8, 12.04], [3.73, 2.2, 14.08], [7.53, 2.2, 14.14], [5.62, 5.07, 15.52], [1.89, 5.07, 15.52], [5.64, 1.64, 17.32], [1.87, 1.64, 17.3], [7.52, 4.51, 18.8], [3.76, 4.5, 18.84], [3.76, 1.07, 20.58], [7.52, 1.08, 20.58], [1.85, 3.91, 22.08], [5.66, 3.96, 22.09], [7.52, 10.34, 2.04], [3.75, 10.28, 2.06], [5.64, 7.42, 3.46], [9.4, 7.43, 3.49], [5.64, 10.83, 5.27], [9.4, 10.83, 5.28], [3.78, 7.94, 6.77], [7.52, 7.94, 6.78], [7.53, 11.38, 8.51], [3.76, 11.35, 8.54], [9.37, 8.53, 10.09], [5.71, 8.52, 10.04], [9.39, 11.97, 12.04], [5.58, 11.81, 12.04], [5.71, 8.48, 14.05], [9.38, 8.5, 14.02], [7.53, 11.3, 15.56], [3.76, 11.3, 15.55], [7.52, 7.86, 17.31], [3.77, 7.87, 17.32], [9.4, 10.74, 18.79], [5.64, 10.72, 18.84], [5.64, 7.3, 20.58], [9.4, 7.31, 20.58], [3.73, 10.14, 22.08], [7.54, 10.2, 22.09], [-1.75, 3.64, 12.1]], "top_of_the_easiest_route_A": [[5.77, 3.02, 0.04], [1.75, 3.0, 0.04], [3.74, 4.72, 1.1], [7.53, 4.78, 1.14], [3.75, 0.21, 1.38], [7.53, 0.15, 1.49], [1.9, 6.19, 22.57], [3.75, 0.09, 22.69], [7.52, 4.69, 23.04], [3.75, 4.53, 23.04], [7.65, 9.26, 0.04], [3.63, 9.23, 0.04], [5.62, 10.95, 1.1], [9.41, 11.02, 1.14], [5.63, 6.44, 1.38], [9.41, 6.39, 1.49], [3.78, 12.42, 22.57], [5.63, 6.33, 22.69], [9.4, 10.92, 23.04], [5.63, 10.76, 23.04], [7.51, 2.23, 22.85], [1.81, 0.6, 24.09], [5.7, 0.65, 24.14], [9.39, 8.46, 22.85], [3.69, 6.83, 24.09], [7.58, 6.89, 24.14], [5.64, 1.8, 2.28], [1.88, 1.76, 2.28], [3.77, 3.48, 3.26], [7.51, 3.48, 3.28], [1.88, 5.18, 4.04], [5.64, 5.19, 4.04], [1.88, 0.64, 4.71], [5.63, 0.64, 4.7], [3.74, 2.32, 5.52], [7.52, 2.32, 5.53], [1.88, 4.04, 6.42], [5.64, 4.04, 6.42], [3.77, 5.71, 7.24], [7.51, 5.72, 7.24], [7.52, 1.13, 7.81], [3.74, 1.17, 7.91], [1.86, 2.88, 8.68], [5.6, 2.86, 8.66], [7.53, 4.52, 9.63], [3.77, 4.54, 9.7], [7.5, -0.29, 10.56], [5.7, 6.11, 10.58], [1.82, 1.64, 10.92], [5.48, 1.59, 10.84], [3.71, 3.25, 12.05], [8.73, 4.13, 12.05], [5.47, 1.53, 13.26], [1.82, 1.59, 13.17], [5.72, 6.05, 13.48], [1.86, 5.9, 13.53], [3.76, 4.49, 14.38], [7.54, 4.38, 14.5], [5.59, 2.78, 15.43], [1.85, 2.8, 15.4], [7.52, 1.03, 16.29], [3.73, 1.09, 16.16], [7.51, 5.63, 16.84], [3.78, 5.61, 16.86], [5.63, 3.95, 17.66], [1.88, 3.94, 17.66], [7.52, 2.21, 18.55], [3.74, 2.2, 18.56], [5.64, 0.52, 19.37], [1.87, 0.52, 19.35], [1.87, 5.07, 20.05], [5.65, 5.07, 20.06], [7.51, 3.4, 20.77], [3.76, 3.36, 20.84], [1.95, 1.63, 21.78], [5.56, 1.65, 21.8], [7.52, 8.03, 2.28], [3.76, 8.0, 2.28], [5.65, 9.71, 3.26], [9.38, 9.72, 3.28], [3.76, 11.42, 4.04], [7.52, 11.43, 4.04], [3.77, 6.86, 4.69], [7.51, 6.87, 4.71], [5.66, 8.55, 5.51], [9.39, 8.55, 5.53], [3.77, 10.27, 6.4], [7.51, 10.28, 6.43], [5.63, 11.96, 7.23], [9.38, 11.95, 7.25], [9.39, 7.42, 7.92], [5.66, 7.39, 7.92], [3.79, 9.11, 8.64], [7.52, 9.11, 8.68], [9.37, 10.83, 9.68], [5.62, 10.81, 9.67], [9.36, 6.28, 10.43], [7.43, 12.35, 10.6], [3.93, 7.75, 10.8], [7.53, 7.97, 10.9], [5.53, 9.5, 12.05], [9.32, 9.52, 12.05], [7.53, 7.92, 13.17], [3.94, 7.67, 13.3], [7.43, 12.3, 13.49], [3.71, 12.45, 13.64], [5.63, 10.75, 14.41], [9.36, 10.77, 14.4], [7.52, 9.04, 15.4], [3.79, 9.02, 15.46], [9.39, 7.33, 16.15], [5.66, 7.31, 16.15], [9.38, 11.86, 16.84], [5.63, 11.86, 16.87], [7.51, 10.19, 17.66], [3.77, 10.18, 17.68], [9.39, 8.44, 18.54], [5.66, 8.44, 18.56], [7.53, 6.76, 19.35], [3.76, 6.75, 19.37], [3.75, 11.3, 20.06], [7.52, 11.3, 20.06], [9.39, 9.63, 20.77], [5.65, 9.59, 20.84], [3.83, 7.86, 21.78], [7.44, 7.88, 21.8], [5.64, 4.11, 2.03], [1.87, 4.04, 2.05], [3.76, 1.2, 3.44], [7.52, 1.21, 3.47], [3.76, 4.62, 5.24], [7.51, 4.62, 5.25], [1.87, 1.74, 6.71], [5.62, 1.73, 6.7], [5.64, 5.14, 8.53], [1.88, 5.16, 8.49], [7.52, 2.24, 9.74], [3.69, 2.26, 9.95], [7.54, 5.95, 11.98], [3.72, 5.62, 12.04], [3.68, 2.21, 14.14], [7.51, 2.13, 14.38], [5.64, 5.06, 15.54], [1.88, 5.08, 15.59], [5.61, 1.64, 17.39], [1.87, 1.65, 17.36], [7.52, 4.52, 18.83], [3.76, 4.5, 18.87], [3.76, 1.07, 20.61], [7.52, 1.08, 20.6], [1.85, 3.91, 22.09], [5.66, 3.96, 22.1], [7.52, 10.34, 2.02], [3.75, 10.28, 2.05], [5.64, 7.43, 3.43], [9.4, 7.44, 3.47], [5.64, 10.85, 5.23], [9.39, 10.86, 5.25], [3.79, 7.96, 6.69], [7.52, 7.97, 6.72], [7.5, 11.4, 8.52], [3.76, 11.4, 8.48], [9.4, 8.57, 9.93], [5.67, 8.54, 9.93], [9.34, 11.92, 12.04], [5.44, 11.85, 12.03], [5.67, 8.49, 14.15], [9.39, 8.52, 14.15], [7.5, 11.33, 15.56], [3.76, 11.32, 15.59], [7.52, 7.88, 17.36], [3.79, 7.86, 17.4], [9.39, 10.75, 18.83], [5.64, 10.74, 18.87], [5.65, 7.3, 20.61], [9.4, 7.31, 20.6], [3.73, 10.14, 22.08], [7.54, 10.2, 22.1], [1.92, 7.98, 12.06]]}, "notes_on_the_results": {"doubts": ["For Nb in place of Co, with one Co vacancy, at the boundary: its route along [1-10] passes a form with an atom on another element's site, and such routes weren't sought systematically.", "For Nb in place of Co, with one Co vacancy, at the boundary: its route along [33-2] passes a form with an atom on another element's site, and such routes weren't sought systematically.", "For Nb in place of Co, with one Co vacancy, in the perfect crystal: its route in any direction passes a form with an atom on another element's site, and such routes weren't sought systematically."]}, "run_times": ["search for forms and paths on the learned potential PET-MAD (179 atoms): 19,420 s on 16 vCPUs (AMD EPYC 9755).", "force constants on the learned potential PET-MAD, from which DFT's optimiser starts, 12 runs (179 atoms): 97 to 1,050 s each on 8 vCPUs (AMD EPYC 9755).", "r²SCAN relaxations of forms, paths and saddles in the DFT code, 12 runs (179 atoms): 20 to 293 s each on one H100.", "search for forms and paths on the learned potential PET-MAD, 14 runs (95 to 179 atoms): 4 to 3,792 s each on 8 vCPUs (AMD EPYC 9755).", "r²SCAN single point, with a search for lower electronic states, in the DFT code, 10 runs (95 to 324 atoms): 58 to 91 s each on one H100.", "PBEsol stresses of the perfect crystal, for its lattice, in the DFT code (3 atoms): 6 s on 16 vCPUs (AMD EPYC).", "PBEsol single point, with a search for lower electronic states, in the DFT code, 3 runs (179 to 180 atoms): 23 to 25 s each on one H100.", "RPBE stresses of the perfect crystal, for its lattice, in the DFT code (3 atoms): 6 s on 16 vCPUs (AMD EPYC).", "RPBE single point, with a search for lower electronic states, in the DFT code, 2 runs (179 atoms): 27 to 31 s each on one H100.", "RPBE single point, with a search for lower electronic states, in the DFT code (180 atoms): 26 s on one H200.", "r²SCAN relaxations of forms, paths and saddles in the DFT code, 15 runs (95 atoms): 272 to 1,302 s each on 8 vCPUs (AMD EPYC 9755).", "r²SCAN single point, with a search for lower electronic states, in the DFT code, 9 runs (95 to 96 atoms): 340 to 1,001 s each on 8 vCPUs (AMD EPYC, AMD EPYC 9755).", "r²SCAN single point, with a search for lower electronic states, in the DFT code, in which at least one calculation stopped for want of memory (95 atoms): 1,445 s on 8 vCPUs (AMD EPYC 9755).", "PBEsol single point, with a search for lower electronic states, in the DFT code, 3 runs (95 to 96 atoms): 149 to 332 s each on 8 vCPUs (AMD EPYC, AMD EPYC 9755).", "RPBE single point, with a search for lower electronic states, in the DFT code, 3 runs (95 to 96 atoms): 137 to 377 s each on 8 vCPUs (AMD EPYC, AMD EPYC 9755).", "r²SCAN relaxation (95 atoms): 107 s on 8 vCPUs (AMD EPYC 9755).", "r²SCAN relaxation (323 atoms): 13 s on one H100."]}